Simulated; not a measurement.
{"formula": "SnO2", "space_group": "P4_2/mnm", "property": "point defect", "of": {"defect": "C on O's site"}, "method": {"name": "r²SCAN supercell at one k-point, searched from several starting structures in PBEsol, corrected for its size, and set against HSE06's band edges", "program": "VASP 6.6.1, with our DFT code for the band edges and the permittivity, and pydefect 0.10.1 for the correction", "known_error": "Twenty-four acceptors' levels were 0.26 eV from measured ones on average, and mostly too deep; formation energies were 0.5 eV off for Schottky and Frenkel pairs, nearly all in halides, and a like calculation of neutral oxygen vacancies was 0.8 eV off."}, "notes": ["Charges from +4 to −2 were calculated, in a supercell of 72 atoms whose images lie 9.5 Å apart. There, at one mean-value k-point, away from Γ, VASP relaxed 22 defect structures with PBEsol, and then, with r²SCAN, the best at each charge that the defect held. A relaxation stops, often at its first step in the second functional, once it is predicted to gain under 4 meV more in the first or 8 meV in the second, and that gain is counted. One that runs out of steps may have up to 50 meV left. The size correction (after Kumagai and Oba) uses a static permittivity of 9.6 to 11.9 by axis.", "The remaining notes are on the crystal's structure and ground state.", "The gap of an oxide of Zn, Cd, In or tetravalent Sn in r²SCAN is often half the real one."], "caution": "Some of these results are doubtful; see the notes after them.", "structure": {"cell": {"a": 4.76, "c": 3.201}, "sites": [["Sn", "2a", 0, 0, 0], ["O", "4f", 0.3059, 0.3059, 0]], "relaxed_in": "r²SCAN", "starting_structure": "a calculated one from the Materials Project"}, "values": {"host_band_gap_eV": 2.84, "stable_charges": null, "transition_levels": [{"charges": "+4/+2", "above_valence_band_eV": null, "below_conduction_band_eV": null}], "formation_energy_with_fermi_level_at_valence_band_top_eV": {"+4": -2.9, "+2": null}, "formation_energy_with_fermi_level_in_mid_gap_eV": null, "growth_for_these_energies": {"favours_the_defect": "most", "chemical_potentials_from_elements_at_0_K_eV": {"C": 0.0, "O": -2.8}, "in_equilibrium_with": ["elemental C", "elemental Sn"]}}, "ground_state": {"method": "r²SCAN", "program": "our DFT code", "energy_above_hull_meV_per_atom": 0, "magnetic_order": "none"}, "notes_on_the_results": {"notes": ["Aligned by the mean electrostatic potential, HSE06's valence-band top lies 0.90 eV below r²SCAN's, and its conduction-band bottom 0.15 eV above r²SCAN's, whose gap is 1.80 eV with the supercell's settings. These values leave out spin–orbit coupling, which hardly changes the ground state's gap. Unless it is said below, a deep level stays put while those edges move, so its depth changes by that edge's shift.", "The level (+4/+2) isn't given: a further electron may well be held like the one before it, but this method can't show how deeply.", "At a charge of −1, with one unpaired electron and 77% of the atoms' spin on one C, it has 3 Sn at 2.07 Å, where O had 3 Sn at 2.06 Å. At a charge of 0, it has 3 Sn at 2.13 Å, where O had 3 Sn at 2.06 Å. At a charge of +4, it has 4 O at 1.39 to 1.43 Å, where O had 3 Sn at 2.06 Å (of which 3 Sn are now 2.83 to 4.95 Å away), and lies 3.0 Å off the site, and one Sn atom has moved 0.8 Å away from the defect's site.", "The following capture's numbers are only for information, and aren't settled, since one of its two states is never stable. At a charge of +3 the defect can capture a hole from the valence-band top, which frees 2.06 eV. The atoms then move, by 2.1 amu^½ Å in mass-weighted distance, and give 0.77 eV to phonons, so the emission peaks at 1.29 eV. Of that relaxation, 0.36 eV is the correction for the cell's size, mostly for the ions' polarisation beyond it. The motion and its forces are only those within the cell. By the forces that set off that motion, the phonons' mean energy is 59 meV, and so the Huang–Rhys factor is 13. That makes the band 0.50 eV wide at half its height in the cold, and 0.56 eV at 300 K. The two states' parabolas cross 0.55 eV up, which is the classical barrier to capture without light. Any error in HSE06's gap passes into these energies. This capture is at the level (+4/+3), 2.06 eV above the valence-band top and 0.78 eV below the conduction-band bottom. That isn't among the levels above, since the state at a charge of +3 misses being stable by 0.03 eV where it comes nearest. In that state the electron traps itself. 25% of its orbital is on one Sn, with 24% on another Sn nearby. The first Sn's 5 bonds to O, of 2.02 to 2.37 Å, lengthen by between 0.02 and 0.15 Å.", "These further numbers aren't settled. By r²SCAN's own states, at +4, +3, +2, +1, 0, −1 and −2, without the trapped one, the metastable (+3/+2) lies 0.80 eV above the valence-band top, and (+4/0) lies 0.81 eV below the conduction-band bottom.", "Whether a charge more negative than +2 is stable isn't known, since that turns on an energy that this method can't give.", "These numbers aren't settled, and are only for information. The charges that came out stable are +4, 0 and −1. With the Fermi level at the valence-band top, the formation energy came out at 1.78 eV or less at a charge of +2, 4.09 eV at +1, 5.21 eV at 0, 7.28 eV at −1 and 11.58 eV at −2. A bound isn't a run's energy, but that of the next charge with a weakly bound carrier added. Counted from the valence-band top, the runs put the level (+4/0) at 2.03 eV and the level (0/−1) at 2.07 eV. In mid-gap the formation energy came out at 2.79 eV.", "With the Fermi level at the valence-band top, the formation energy is −0.84 eV at a charge of +3. By these runs that charge is never stable.", "O₂ is taken as no richer than at 1000 K and 1 bar, and all else is at 0 K. With the Fermi level less than 0.72 eV above the valence-band top its energy is below zero, so it would form until it had pushed the Fermi level back.", "The size correction reaches 2.3 eV, so the energy at a charge of +4 is less sure. No charge more positive than +4 was calculated, though it may reach one, so a level may be missing, and the formation energy too high. At a charge of +4 it has moved so far that it is really an interstitial beside a vacancy. Only the nearest neighbours are listed, so longer bonds may be left out. HSE06 often makes so wide a gap too narrow, by a few tenths of an eV or, in the widest, by over 2 eV, so levels may lie further from one edge or both than is given, and one just inside the true gap may be missed. The edges' error also passes into the formation energies of charged states, and of those with a shallow or localised carrier.", "The remaining notes are on the crystal's structure and ground state.", "The crystal's relaxation began in space group Pnnm with 6 atoms in the primitive cell, and ended within 0.03 Å of the higher symmetry of space group P4_2/mnm."]}, "run_times": {"this_property": ["Our DFT code, r²SCAN single point (6 atoms, 175 k-points): 5 s on 4 vCPUs (AMD EPYC).", "Our DFT code, HSE06 single point (6 atoms, 175 k-points): 10 s on 16 vCPUs (AMD EPYC).", "Our DFT code, r²SCAN single point with band energies (6 atoms, 250 k-points, bands at 4 k-points): 5 s on 4 vCPUs (AMD EPYC).", "Our DFT code, r²SCAN DFPT Γ-point phonons, permittivity and Born charges with their ground state (6 atoms, 192 k-points, further k-points of its own for the field's response): 42 s on 4 vCPUs (AMD EPYC).", "pydefect, finite-size charge corrections, 28 runs: 2 to 6 s each on 4 vCPUs (AMD EPYC), summing to 67 s.", "Its runs, timed or not, include those on the perfect crystal, and any on an element, but not those behind its hull of competing phases."]}}